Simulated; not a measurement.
{"formula": "Rb2U3NbO12", "space_group": "C2/m", "property": "magnetic ground state among collinear orders", "method": {"name": "r²SCAN+U (U = 1 eV on uranium)", "program": "dft", "known_error": "On oxides and halides of Ce and uranium we have tested it on only two measured magnets, which are too few to give its error."}, "notes": ["The moments are spins alone, and a site's is that within a sphere whose radius is about 0.4 of its atom's shortest bond.", "A label such as U1 counts that element's sites, in the structure's order.", "The values with spin–orbit coupling rest on a further run, with no atom moved and the spins started along c. All the others leave it out. A small change in an actinide's spin doesn't show that the coupling matters little.", "The moments on uranium are the spins alone, without the orbital moment, which opposes the spin and is usually as large or larger. The real moments on uranium, and their order, may be quite different, or they may vanish.", "In our tests on UO₂, CeO₂ and CeF₃, the gap in r²SCAN+U was about 1 to 3 eV too narrow (against the measured gaps in Chen and Kaltsoyannis, J. Phys. Chem. C 126, 11426, 2022; Lukens et al., Chemical Science, 2023; and Itoh et al., Journal of Luminescence, 2009).", "With spin–orbit coupling a gap in r²SCAN+U is usually too narrow, so it needn't be nearer the real one than the gap without.", "With a U, an order of the f orbitals can distort a crystal far more than it really does."], "caution": "Some of these results are doubtful; see the notes after them.", "structure": {"cell": {"a": 13.18, "b": 7.933, "c": 7.621, "beta": 123.56}, "sites": [["Rb", "4i", 0.3425, 0, 0.0615], ["U", "2a", 0, 0, 0], ["U", "4f", 0.25, 0.25, 0.5], ["Nb", "2c", 0, 0, 0.5], ["O", "4i", 0.0634, 0, 0.8032], ["O", "4i", 0.3164, 0, 0.5632], ["O", "8j", 0.1209, 0.1776, 0.5583], ["O", "8j", 0.1335, 0.1966, 0.1846]], "relaxed_in": "r²SCAN+U (U = 1 eV on uranium)", "starting_structure": "a calculated one from the Alexandria database"}, "values": {"magnetic_order": "antiferromagnetic", "kind_of_order_is_decided_in_this_method": false, "net_moment_μB_per_formula_unit": 0.0, "site_moments_μB": {"U1": [0.88, -0.88]}, "with_spin_orbit": {"sizes_of_spin_moments_μB": {"U": {"from": 0.0, "to": 0.81}}}, "without_it_on_the_same_k_points": {"sizes_of_spin_moments_μB": {"U": {"from": 0.0, "to": 0.88}}}, "list_of_orders": [{"order": "the ground state's order (spins opposed in all of the U1–U1 pairs at 7.62 Å and all at 7.69 Å)", "energy_meV_per_magnetic_atom": -0.4}, {"order": "spins opposed in all of the U1–U1 pairs at 7.62 Å and half at 7.69 Å", "energy_meV_per_magnetic_atom": -0.3}, {"order": "spins opposed in all of the U1–U1 pairs at 7.62 Å and none at 7.69 Å", "energy_meV_per_magnetic_atom": -0.2}, {"order": "parallel spins", "energy_meV_per_magnetic_atom": 0}]}, "ground_state": {"method": "r²SCAN+U", "program": "dft", "energy_above_hull_meV_per_atom": 44}, "notes_on_the_results": {"notes": ["By their coarse meshes of k-points, the list's energies can be several meV off.", "The crystal's relaxation began in space group R-3m with 18 atoms in the primitive cell, and didn't keep that symmetry.", "The magnetic order is undecided, since the lowest states are too close to rank with confidence. One of them has a net moment of 1.0 μB per formula unit, and the values are for another. Spins are opposed in all of the U1–U1 pairs at 7.62 Å and in all at 7.69 Å. With its spins parallel, the net moment is 1.00 μB per formula unit, which counts the spin outside the spheres too. The spins lie 7.6 Å or more apart and hardly couple, so they would be paramagnetic at all but the lowest temperatures.", "This is the lowest state found from seven collinear starts. The list's distances and energies, per magnetic atom, are from rougher runs with fewer k-points, on the structure relaxed from parallel spins. With the full k-points, and relaxed only where that promised a gain, this state lies 0.3 meV per magnetic atom below parallel spins. Relaxing this order promised next to no gain, so its structure is the one to which the parallel start relaxed. The list leaves out further states, from 0.0 up. The atoms that count as magnetic here are 1/3 of the U.", "The electrons with a U may settle in several states, and this is the lowest that a search found in this cell. The orbitals with a U have less symmetry than the starting structure, and the atoms were free to follow.", "The ground state's band edges weren't searched for again with spin–orbit coupling, so its gap with that may be too wide."]}}